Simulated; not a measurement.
{"series": "Core levels of the products of the adsorption of the hydrides of Ge, As, Se and Br on bare β-Si₃N₄(0001)", "what_changes": "the element", "about": "These values are gathered from the members' own records, and the series may have further members that aren't given here. A pair of members is compared in the methods that have both. The methods disagree on it if two put it in opposite orders, each by more than any stated margin, and it's otherwise too close to tell if one is within that margin. Signs are counted likewise. A percentage is null where the mean size is within the margin. Agreement between methods doesn't show that they're right.", "quantities": [{"quantity": "shift of the named atom's line from the free molecule's, in eV", "methods_and_checks": ["Plane-wave PAW DFT in VASP 6.6.1, as the difference of total energies with and without a core hole, corrected on a surface for the hole's periodic images. Each functional takes the same structure, which r²SCAN+rVV10 in our DFT code relaxed, mostly from a learned potential's proposal. Each element's binding energies are tied to one measured line, so the functionals' agreement on their size shows little, and it's their changes between members that test them. The runs have a frozen core, and on our test molecules r²SCAN's 2p shifts of Al, Si, P and S were on average 6 to 7% larger than all-electron PySCF's, by up to 0.6 eV, and some metals' were off by as large a share or more. A small shift whose initial- and final-state parts nearly cancel can be off by a larger one. A member with unlike atoms of an element gives the sort that its note names. Unless the quantity names an element, that atom can be of another element from one member to the next, as the one that binds comes first. Outside metals each face has its own zero, its vacuum level, so a change of binding energy between faces includes that of their potentials, and spectra wouldn't show it as it stands. Members can differ in their site and coverage, and their own records have the known errors."], "members": [{"member": "GeH4", "note": "3d5/2 of Ge in GeH3, bonded to 3 H, and to N of the surface; counted from free GeH4's Ge bonded to 4 H; its sort is unchecked against measurements", "r²SCAN": 0.42, "HSE06": 0.56, "PBEsol": 0.31}, {"member": "AsH3", "note": "3d5/2 of As in AsH, bonded to H, and to N and Si of the surface; counted from free AsH3's As bonded to 3 H; its sort is unchecked against measurements", "r²SCAN": -1.24, "HSE06": -1.16, "PBEsol": -1.19}, {"member": "HBr", "note": "3d5/2 of Br, bonded to Si of the surface; counted from free HBr's Br bonded to H; its sort is unchecked against measurements", "r²SCAN": -2.35, "HSE06": -2.37, "PBEsol": -2.31}], "agreement": {"margin": 0.1, "all methods": {"on_each_member's_sign": {"agree": 3, "disagree": 0}, "on_each_pair's_order": {"agree": 3, "disagree": 0}}, "HSE06 against r²SCAN": {"on_each_member's_sign": {"agree": 3, "disagree": 0}, "on_each_pair's_order": {"agree": 3, "disagree": 0}, "mean_difference": 0.0667, "mean_absolute_difference_as_percent_of_the_mean_size": 6.0, "mean_absolute_difference_in_changes_between_members_as_percent_of_their_mean_size": 5.8}, "PBEsol against r²SCAN": {"on_each_member's_sign": {"agree": 3, "disagree": 0}, "on_each_pair's_order": {"agree": 3, "disagree": 0}, "mean_difference": -0.00667, "mean_absolute_difference_as_percent_of_the_mean_size": 5.0, "mean_absolute_difference_in_changes_between_members_as_percent_of_their_mean_size": 5.8}}}, {"quantity": "shift from the substrate's own line, of a surface atom that the species has changed, in eV", "methods_and_checks": ["Plane-wave PAW DFT in VASP 6.6.1, as the difference of total energies with and without a core hole, corrected on a surface for the hole's periodic images. Each functional takes the same structure, which r²SCAN+rVV10 in our DFT code relaxed, mostly from a learned potential's proposal. Each element's binding energies are tied to one measured line, so the functionals' agreement on their size shows little, and it's their changes between members that test them. The runs have a frozen core, and on our test molecules r²SCAN's 2p shifts of Al, Si, P and S were on average 6 to 7% larger than all-electron PySCF's, by up to 0.6 eV, and some metals' were off by as large a share or more. A small shift whose initial- and final-state parts nearly cancel can be off by a larger one. A member with unlike atoms of an element gives the sort that its note names. Unless the quantity names an element, that atom can be of another element from one member to the next, as the one that binds comes first. Outside metals each face has its own zero, its vacuum level, so a change of binding energy between faces includes that of their potentials, and spectra wouldn't show it as it stands. Members can differ in their site and coverage, and their own records have the known errors."], "members": [{"member": "GeH4", "note": "1s of surface N bonded to 2 Si, and to Ge of the species; its sort is unchecked against measurements", "r²SCAN": 0.84, "HSE06": 0.86, "PBEsol": 0.8}, {"member": "AsH3", "note": "2p3/2 of surface Si bonded to 3 N, and to As of the species; its sort is unchecked against measurements", "r²SCAN": -0.2, "HSE06": -0.17, "PBEsol": -0.15}, {"member": "HBr", "note": "2p3/2 of surface Si bonded to 3 N, and to Br of the species; its sort is unchecked against measurements", "r²SCAN": 0.79, "HSE06": 0.81, "PBEsol": 0.75}], "agreement": {"margin": 0.1, "all methods": {"on_each_member's_sign": {"agree": 3, "disagree": 0}, "on_each_pair's_order": {"agree": 2, "disagree": 0, "too_close_to_tell": 1}}, "HSE06 against r²SCAN": {"on_each_member's_sign": {"agree": 3, "disagree": 0}, "on_each_pair's_order": {"agree": 2, "disagree": 0, "too_close_to_tell": 1}, "mean_difference": 0.0233, "mean_absolute_difference_as_percent_of_the_mean_size": 3.8, "mean_absolute_difference_in_changes_between_members_as_percent_of_their_mean_size": 1.0}, "PBEsol against r²SCAN": {"on_each_member's_sign": {"agree": 3, "disagree": 0}, "on_each_pair's_order": {"agree": 2, "disagree": 0, "too_close_to_tell": 1}, "mean_difference": -0.01, "mean_absolute_difference_as_percent_of_the_mean_size": 7.1, "mean_absolute_difference_in_changes_between_members_as_percent_of_their_mean_size": 8.7}}}]}